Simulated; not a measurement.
{"formula": "BiCrHfO6", "space_group": "P4_2nm", "property": "effective masses", "method": {"name": "r²SCAN+U without spin–orbit coupling or phonons, as the bare bands' conductivity masses, averaged over each edge's carriers at 300 K", "program": "The DFT code and BoltzTraP2 26.3.1"}, "notes": ["A carrier's mass is the harmonic mean over directions.", "The distance to the next band is the least at one k-point, among the states within 0.1 eV of the edge.", "Spin–orbit coupling on its heavy atoms can change the masses markedly.", "The moments are held in their order, which a real crystal may have lost at 300 K. Another order, even of nearly the same energy, can halve or double a heavy mass.", "These masses can depend strongly on the U, and with the same U two codes differed by a quarter in one of our tests. Real carriers in such a crystal may hop as small polarons, which are left out.", "The remaining notes are on the crystal's structure and ground state.", "In our tests on oxides, the gap in r²SCAN with a U missed measured ones by 0.5 eV on average, and was about as often too wide as too narrow.", "r²SCAN+U can choose the wrong magnetic order, or give one to a crystal that really has none."], "caution": "Some of these results are doubtful; see the notes after them.", "structure": {"cell": {"a": 4.774, "c": 9.553}, "sites": [["Bi", "2a", 0, 0, 0], ["Cr", "2a", 0, 0, 0.3336], ["Hf", "2a", 0, 0, 0.6656], ["O", "4c", 0.1884, 0.1884, 0.4962], ["O", "4c", 0.1912, 0.1912, 0.1749], ["O", "4c", 0.203, 0.203, 0.8315]], "relaxed_in": "r²SCAN+U (U = 1 eV on Cr)", "starting_structure": "a calculated one from the Alexandria database"}, "values": {"electron_mass_mₑ": 1.1, "electron_masses_by_direction_mₑ": {"in the ab plane": 0.94, "along c": 1.5}, "electron_density_of_states_mass_mₑ": 1.6, "effective_density_of_conduction_states_at_300_K_per_cm3": 5e+19, "distance_to_the_next_conduction_band_of_its_spin_eV": 0.0, "hole_mass_mₑ": 13, "hole_masses_by_direction_mₑ": {"in the ab plane": 10, "along c": 34}, "hole_density_of_states_mass_mₑ": 15, "effective_density_of_valence_states_at_300_K_per_cm3": 1.5e+21, "distance_to_the_next_valence_band_of_its_spin_eV": 0.0}, "ground_state": {"method": "r²SCAN+U", "program": "dft", "energy_above_hull_meV_per_atom": 115, "magnetic_order": "antiferromagnetic"}, "notes_on_the_results": {"notes": ["The gap of these bands, 1.22 eV, is well under HSE06's, 2.46, but HSE06 can overstate the gaps of such compounds, so either may be the nearer.", "The magnetic cell is twice as large as the crystal's primitive cell. That folds the bands, so the next band can be the same one, brought from another wavevector."], "on_the_method": {"known_error": "We have no test on magnets or on bands as narrow as its holes', whose masses depend strongly on the functional and the U, and whose real carriers often hop as small polarons."}}, "run_times": {"this_property": ["r²SCAN+U single point with band energies, 7 runs (36 atoms, 100 k-points, spin-polarised): from 28 s (bands at 1 k-point) to 7.7 min (bands at 320 k-points) on 16 vCPUs (AMD EPYC), summing to 21 min.", "BoltzTraP2, band interpolation and Boltzmann transport (36 atoms, 16 bands, 195 irreducible k-points): 10 s on 4 vCPUs (AMD EPYC).", "Together these used 5.6 vCPU-hours."]}}